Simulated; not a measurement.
{"formula": "Ba2AuBi2", "space_group": "C2/m", "property": "optical response and colour of a metal", "method": {"name": "r²SCAN+rVV10", "program": "dft", "known_error": "In our tests on 21 metals, its reflectance near 633 nm missed the measured one by 4 percentage points in the median, but by 19 to 28 in copper, TiN and AuAl₂, and in an earlier test by 38 in VN."}, "notes": ["The spectrum is that of independent particles, without local fields or spin–orbit coupling. The free electrons' damping isn't calculated, but taken as 0.1 eV. The transitions between bands are smeared by 0.1 eV, and their lifetimes, which would smooth peaks and dips, are left out.", "A reflectance is a flat surface's at normal incidence, and the colour is that of its mirror reflection in daylight. They and ε are means over polarisations. The film is free-standing and has that mean ε, and the sunlight is AM1.5G. The sphere is far smaller than the wavelength, and a value for a range is a mean over photon energy.", "r²SCAN+rVV10 puts the filled d bands of Au too high, so any transitions from them begin too low, in a true metal by some tenths of an eV."], "caution": "Some of these results are doubtful; see the notes after them.", "values": {"unscreened_plasma_energy_of_free_electrons_eV": null, "polarisation_of_plasmon_and_onset": "none, as they are those of the mean ε", "lowest_plasmon_eV": null, "interband_onset_eV": null, "reflectance_percent": {"450 nm": 43, "550 nm": 44, "633 nm": 44, "650 nm": 45}, "permittivity_at_633_nm": {"ε1": 8.3, "ε2": 16}, "interband_ε2": {"0.5 eV": 6.8, "0.75 eV": 6.0, "1 eV": 9.7, "1.25 eV": 12, "1.5 eV": 13, "2 eV": 16, "3 eV": 9.8, "5 eV": 6.9}, "colour_CIELAB": {"L*": 72, "a*": 0, "b*": 2, "C*": 2}, "sunlight_absorbed_by_an_opaque_piece_percent": 58, "daylight_through_a_10_nm_film_percent": 29, "width_of_hyperbolic_range_eV": 0.0, "absorption_of_a_small_sphere_in_water_um2_per_um3": {"400 to 700 nm": 15, "700 to 1350 nm": 3.5}, "mean_interband_ε2_from_800_to_2500_nm": 9.5}, "structure": {"cell": {"a": 12.693, "b": 4.84, "c": 12.647, "beta": 112.06}, "sites": [["Ba", "4i", 0.0715, 0, 0.3968], ["Ba", "4i", 0.3119, 0, 0.8508], ["Au", "4i", 0.422, 0, 0.1901], ["Bi", "4i", 0.0642, 0, 0.92], ["Bi", "4i", 0.3348, 0, 0.3645]], "relaxed_in": "r²SCAN+rVV10", "starting_structure": "a calculated one from the Alexandria database"}, "ground_state": {"method": "r²SCAN+rVV10", "program": "dft", "energy_above_hull_meV_per_atom": 60, "magnetic_order": "none"}, "notes_on_the_results": {"notes": ["In this method it is a semimetal, whose few free carriers depend on how the Fermi level is smeared. Their plasma energy comes out about 1.3 eV (1.8 along b, 1.2 at 20° from c and 0.5 at 42° from a), which is too rough to count as a value, and the plasmon gets none either.", "Up to 8 eV, the mean ε₂ of the transitions between bands has a local peak of 17 at 1.8 eV. It is already over 1 at 0.3 eV, the lowest energy that is looked at, so no onset is given.", "At 633 nm, by axis, ε is 6.9 + 13i at 45° from c, 8.3 + 15i along b and 9.6 + 21i at 23° from a. Depending on the polarisation, the reflectance runs from 39 to 51%, a contrast of 13 points by the unrounded values.", "The absorption of a small sphere of it in water has no strong, clear peak between 0.5 and 5 eV, but rises to 72 μm² per μm³ by 5 eV. The sphere's plasmon needs ε₁ near −3.5 and a small ε₂.", "From 3.52 eV to 5.28 eV, ε₁ is negative for one polarisation and positive for another, and that is the widest of several such stretches. But to count as hyperbolic it has to be larger in size than ε₂ in both, and no such range is 0.05 eV wide. Within that stretch it comes nearest at 3.80 eV, where ε is −3.8 + 9.3i at 26° from c and 4.1 + 8.0i at 48° from a."]}, "run_times": {"this_property": ["r²SCAN+rVV10 single point with independent-particle optics (10 atoms, 180 k-points, 185 bands, k·p interpolation between the k-points): 76 s on 16 vCPUs (AMD EPYC)."]}}